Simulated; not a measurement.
{"formula": "V3B3C", "space_group": "Cmcm", "property": "relaxed structure and formation energy", "method": {"name": "r²SCAN", "program": "dft", "known_error": "On alloys and other crystals with few anions or none in our tests, it missed measured formation enthalpies by 0.05 eV per atom and volumes by 1.5% on average. Its competing phases and elements may have used any of our builds. Put on one zero, their energies agreed within 0.13 meV per atom in nine of ten, but about one magnetic run in fifty ended in another state."}, "notes": ["A learned potential took the relaxation's first steps, and DFT finished it. No distortion of lower symmetry was looked for, except any that an order of spins or orbitals brings, so the crystal may be unstable against one.", "The hull is built from a list of measured and predicted phases of these elements, in the same method. Most of those were relaxed by a learned potential and then loosely by DFT, which in a few left the potential's cell as it was.", "In our tests the cohesive energies of 22 transition metals missed by 0.4 eV per atom on average, and a compound carries its elements' errors in proportion.", "The states at the Fermi level are averaged over about 0.1 eV.", "A label such as V1 counts that element's sites, in the structure's order.", "The formation energy is relative to bcc V, α-rhombohedral B and graphite.", "Our list of phases has no other structure of this formula, so none was compared."], "structure": {"cell": {"a": 3.006, "b": 26.727, "c": 2.957}, "sites": [["V", "4c", 0, 0.0482, 0.25], ["V", "4c", 0, 0.713, 0.25], ["V", "4c", 0, 0.86, 0.25], ["B", "4c", 0, 0.4191, 0.25], ["B", "4c", 0, 0.4838, 0.25], ["B", "4c", 0, 0.6166, 0.25], ["C", "4c", 0, 0.7875, 0.25]], "relaxed_in": "r²SCAN", "before_relaxation": {"source": "a calculated one from the Open Quantum Materials Database", "space_group": "Cmcm", "cell": {"a": 3.015, "b": 26.869, "c": 2.964}, "sites": [["V", "4c", 0, 0.0483, 0.25], ["V", "4c", 0, 0.713, 0.25], ["V", "4c", 0, 0.86, 0.25], ["B", "4c", 0, 0.4191, 0.25], ["B", "4c", 0, 0.4838, 0.25], ["B", "4c", 0, 0.6162, 0.25], ["C", "4c", 0, 0.7875, 0.25]]}}, "values": {"formation_energy_eV_per_atom": -0.771, "energy_above_hull_meV_per_atom": 21, "cohesive_energy_eV_per_atom": 6.51, "band_gap_eV": 0.0, "states_at_fermi_level_per_eV_per_atom": 0.37, "unenhanced_sommerfeld_coefficient_mJ_per_K2_per_mol_of_atoms": 0.86, "density_g_per_cm3": 5.52, "volume_Å3_per_atom": 8.48, "magnetic_order": "none", "dimensions_of_bonding": 3, "is_polar": false, "nearest_neighbours_Å": {"B–B": 1.71, "V–C": 1.94, "V–B": 2.18}, "neighbours": {"V1": "12 B (10 at 2.28 and 2 at 2.37 Å) and 8 V at 2.86 to 3.01 Å", "V2": "5 C (1 at 1.99 and 4 at 2.11 Å), 1 B at 2.58 Å and 12 V at 2.87 to 3.01 Å [VC₅B octahedron, uneven bonds]", "V3": "1 C at 1.94 Å, 6 B (2 at 2.18 and 4 at 2.20 Å) and 10 V at 2.86 to 3.01 Å", "B1": "3 B (1 at 1.73 and 2 at 1.76 Å) and 6 V (2 at 2.18 and 4 at 2.28 Å)", "B2": "3 B (2 at 1.71 and 1 at 1.73 Å) and 6 V at 2.28 Å", "B3": "2 B at 1.76 Å (114° apart) and 7 V (4 at 2.20, 2 at 2.37 and 1 at 2.58 Å)", "C": "6 V (1 at 1.94, 1 at 1.99 and 4 at 2.11 Å)"}, "lowest_mixture_of_other_formulas": [{"formula": "V3B4", "space_group": "P-4m2", "share_of_atoms": 0.75, "formation_energy_eV_per_atom": -0.882, "structure_is_from": "our own calculations"}, {"formula": "V6C5", "space_group": "P3_112", "share_of_atoms": 0.196, "formation_energy_eV_per_atom": -0.662, "structure_is_from": "the Materials Project"}, {"formula": "C", "share_of_atoms": 0.054}], "energy_above_that_mixture_meV_per_atom": 21}, "notes_on_the_results": {"notes": ["Through its 5 C, V2 shares edges with 8 V, and corners with 9 V (V–C–V 90 to 180°). Through its 1 C, V3 shares corners with 5 V (V–C–V 90 to 180°). That count leaves out B.", "The relaxed crystal is itself among the listed phases, one built by analogy.", "No lower state came from starting with parallel spins."]}, "run_times": {"relaxation_and_ground_state": ["The learned potential PET-OMat, first guess at the structure, which DFT may not use (14 atoms): 8 s on 4 vCPUs (AMD EPYC).", "r²SCAN single point, 4 runs (14 atoms): from 11 s (72 k-points, spin-polarised) to 21 s (288 k-points, spin-polarised, light settings) on 4 vCPUs (AMD EPYC), summing to 59 s.", "r²SCAN single point (14 atoms, 704 k-points): 10 s on 16 vCPUs (AMD EPYC).", "r²SCAN relaxation, 2 runs (14 atoms): 12 s (324 k-points, 6 steps) and 15 s (704 k-points, 4 steps) on 16 vCPUs (AMD EPYC).", "r²SCAN single point with band energies (14 atoms, 360 k-points, bands at 308 k-points): 13 s on 16 vCPUs (AMD EPYC).", "Together these used 18 vCPU-minutes."]}}